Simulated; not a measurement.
{"formula": "RbLiU2Se5", "space_group": "I4/mcm", "property": "Bader charges", "method": {"name": "r²SCAN+rVV10, with Bader's analysis of the density", "program": "our DFT code", "known_error": "In our tests on over 100 crystals, our DFT code's and VASP's mean charges of an element differed by 0.01 e in the median, and by about 0.3 e at most, in perchlorates, where our DFT code's match a calculation with all the electrons."}, "notes": ["Sites are numbered by element in the order of the structure's list, and are given only where an element's atoms differ by 0.05 e or more.", "A Bader charge is not an oxidation state: in a salt it's usually smaller, and in an alloy it also counts how the atoms share the space.", "Our own script averages the atoms' charges, and gives any maximum of the density on a bond between two like atoms of a non-metal or metalloid to those atoms.", "The values leave out spin–orbit coupling.", "The remaining notes are on the crystal's structure and ground state.", "A partly filled 5f shell has several states in r²SCAN, and a calculation can end in one that is up to 0.1 eV per atom above the lowest, with another gap and another ranking of the magnetic orders.", "The ground state's moments on uranium are the spins alone, without the orbital moments that spin–orbit coupling brings. The real moments on uranium, and their order, may be quite different, or they may vanish.", "r²SCAN puts the filled 5f levels of uranium too high and the empty ones too low, so the real gap may be much wider than r²SCAN's.", "r²SCAN+rVV10 can choose the wrong magnetic order, or give one to a crystal that really has none."], "caution": "The crystal's structure or ground state is in some doubt; see the notes after the results.", "structure": {"cell": {"a": 7.958, "c": 14.658}, "sites": [["Rb", "4a", 0, 0, 0.25], ["Li", "4b", 0, 0.5, 0.25], ["U", "8h", 0.1611, 0.6611, 0], ["Se", "4c", 0, 0, 0], ["Se", "16l", 0.1453, 0.6453, 0.3769]], "relaxed_in": "r²SCAN+rVV10", "starting_structure": "a calculated one from the Alexandria database"}, "values": {"mean_charges_e": {"Rb": 0.81, "Li": 0.88, "U": 1.95, "Se": -1.12}, "charges_of_unlike_sites_e": {"Se1": -1.05, "Se2": -1.14}, "mean_basin_volumes_Å3": {"Rb": 26.5, "Li": 3.7, "U": 20.1, "Se": 32.3}}, "ground_state": {"method": "r²SCAN+rVV10", "program": "our DFT code", "energy_above_hull_meV_per_atom": 1, "magnetic_order": "ferromagnetic", "kind_of_order_is_decided_in_this_method": false}, "notes_on_the_results": {"notes": ["The remaining notes are on the crystal's structure and ground state.", "The magnetic order is undecided, since the states that were compared may fill their orbitals differently."]}, "run_times": {"this_property": ["Our DFT code, r²SCAN+rVV10 single point with Bader charges (18 atoms, 200 k-points, spin-polarised): 4.3 min on 16 vCPUs (Intel Xeon)."]}}